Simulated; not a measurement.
{"formula": "Ca2Nb2O7", "space_group": "Cmc2_1", "property": "electronic permittivity and Born charges", "method": {"name": "HSE06 perturbation theory, with the ions held, on the structure from r²SCAN", "program": "dft", "known_error": "In our tests of HSE06 on 19 crystals without moments, the electronic permittivity was typically 2% from the measured one, and at worst 35% too low."}, "notes": ["The indices and the reflectance, at normal incidence, hold well below the gap and above the vibrations, and the polarisability is by Clausius and Mossotti's relation. A single permittivity is a mean over directions, and the single index and the reflectance follow from the mean electronic permittivity. The principal indices are listed lowest first, and the birefringence is their spread.", "Tensors have x along a and y in the plane of a and b, and a Born tensor is that of the atom at its site's listed position, with a row for each direction of the field. An element's sites are numbered in the structure's order.", "The structure's stability wasn't tested in HSE06.", "The remaining notes are on the crystal's structure and ground state.", "In a wide-gap oxide of Ti, V, Nb, Ta, Mo or W, the gap in r²SCAN is typically 0 to 15% below the measured edge of absorption, by our tests."], "structure": {"cell": {"a": 3.879, "b": 26.363, "c": 5.594}, "sites": [["Ca", "4a", 0, 0.0505, 0], ["Ca", "4a", 0, 0.2127, 0.4448], ["Nb", "4a", 0, 0.3388, 0.4875], ["Nb", "4a", 0, 0.4415, 0.0109], ["O", "4a", 0, 0.0452, 0.5534], ["O", "4a", 0, 0.1485, 0.0271], ["O", "4a", 0, 0.2829, 0.6988], ["O", "4a", 0, 0.3007, 0.2139], ["O", "4a", 0, 0.3839, 0.8358], ["O", "4a", 0, 0.4111, 0.339], ["O", "4a", 0, 0.4858, 0.735]], "relaxed_in": "r²SCAN", "starting_structure": "a guess, made by putting other elements into another crystal's structure, and relaxing or resizing it with learned potentials"}, "values": {"electronic_permittivity": 4.1, "refractive_index": 2.03, "principal_refractive_indices": [1.986, 2.023, 2.066], "birefringence": 0.08, "reflectance_below_the_gap": 0.115, "electronic_polarisability_Å3_per_formula_unit": 17.4, "electronic_permittivity_tensor": [[4.27, 0, 0], [0, 3.94, 0], [0, 0, 4.09]], "born_charges_e": [{"site": "Ca1", "mean": 2.43, "tensor": [[2.57, 0, 0], [0, 2.2, -0.11], [0, -0.36, 2.51]]}, {"site": "Ca2", "mean": 2.67, "tensor": [[2.47, 0, 0], [0, 2.86, 0.32], [0, 0.01, 2.69]]}, {"site": "Nb1", "mean": 6.51, "tensor": [[7.47, 0, 0], [0, 6.23, 0.21], [0, -0.69, 5.84]]}, {"site": "Nb2", "mean": 6.48, "tensor": [[6.98, 0, 0], [0, 5.61, -0.8], [0, 0.2, 6.86]]}, {"site": "O1", "mean": -2.82, "tensor": [[-5.42, 0, 0], [0, -1.35, -0.06], [0, 0.1, -1.68]]}, {"site": "O2", "mean": -2.88, "tensor": [[-5.82, 0, 0], [0, -1.57, 0.08], [0, -0.11, -1.27]]}, {"site": "O3", "mean": -2.46, "tensor": [[-1.77, 0, 0], [0, -3.07, 0.84], [0, 1.07, -2.54]]}, {"site": "O4", "mean": -2.18, "tensor": [[-1.43, 0, 0], [0, -2.19, -0.98], [0, -1.11, -2.91]]}, {"site": "O5", "mean": -2.3, "tensor": [[-1.2, 0, 0], [0, -2.95, -1.52], [0, -1.62, -2.75]]}, {"site": "O6", "mean": -2.81, "tensor": [[-1.96, 0, 0], [0, -2.99, 1.45], [0, 1.41, -3.49]]}, {"site": "O7", "mean": -2.64, "tensor": [[-1.9, 0, 0], [0, -2.77, 1.43], [0, 1.46, -3.26]]}]}, "measured": ["Measured on Ca2Nb2O7 (P21): refractive index 1.97 (single crystal, least principal value).", "Measured on Ca2Nb2O7 (phase not stated): refractive index 2.16 (single crystal, middle principal value)."], "ground_state": {"method": "r²SCAN", "program": "dft", "energy_above_hull_meV_per_atom": 22, "magnetic_order": "none"}, "notes_on_the_results": {"notes": ["The remaining notes are on the crystal's structure and ground state.", "The crystal lies 22 meV per atom above another structure of this formula, in space group Pna2_1."]}, "run_times": {"this_property": ["HSE06 single point (22 atoms, 15 k-points): 19 s on 16 vCPUs (AMD EPYC).", "HSE06 DFPT permittivity and Born charges with their ground state (22 atoms, 15 k-points, further k-points of its own for the field's response): 99 s on 16 vCPUs (AMD EPYC).", "Together these used 31 vCPU-minutes."]}}